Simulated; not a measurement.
{"formula": "RbSrCl3", "space_group": "Pm-3m", "property": "Bader charges", "method": {"name": "r²SCAN+rVV10, with Bader's analysis of the density", "program": "our DFT code", "known_error": "In our tests on over 100 crystals, our DFT code's and VASP's mean charges of an element differed by 0.01 e in the median, and by about 0.3 e at most, in perchlorates, where our DFT code's match a calculation with all the electrons."}, "notes": ["A Bader charge is not an oxidation state: in a salt it's usually smaller, and in an alloy it also counts how the atoms share the space.", "Our own script averages the atoms' charges, and gives any maximum of the density on a bond between two like atoms of a non-metal or metalloid to those atoms.", "The remaining notes are on the crystal's structure and ground state.", "The gap of a halide in r²SCAN+rVV10 is typically 25 to 35% too narrow, by our tests."], "caution": "The crystal's structure or ground state is in some doubt; see the notes after the results.", "structure": {"cell": {"a": 5.606}, "sites": [["Rb", "1a", 0, 0, 0], ["Sr", "1b", 0.5, 0.5, 0.5], ["Cl", "3c", 0, 0.5, 0.5]], "relaxed_in": "r²SCAN+rVV10", "starting_structure": "a calculated one from the Materials Cloud three-dimensional crystals database, as copied in the data set Massive Atomic Diversity"}, "values": {"mean_charges_e": {"Rb": 0.92, "Sr": 1.61, "Cl": -0.84}, "mean_basin_volumes_Å3": {"Rb": 35.0, "Sr": 17.6, "Cl": 39.9}}, "ground_state": {"method": "r²SCAN+rVV10", "program": "our DFT code", "energy_above_hull_meV_per_atom": 96, "magnetic_order": "none"}, "notes_on_the_results": {"notes": ["The basins leave out 2% of the cell, where the density is under 0.001 electrons per bohr³.", "The remaining notes are on the crystal's structure and ground state.", "Another structure of this formula, one built by analogy with a form of RbSrI₃, in space group Cmcm, lies 67 meV per atom below the crystal."]}, "run_times": {"this_property": ["Our DFT code, r²SCAN+rVV10 single point with Bader charges (5 atoms, 256 k-points): 7 s on 4 vCPUs (AMD EPYC)."]}}